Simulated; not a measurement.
{"formula": "Sc3HfCo4", "space_group": "Pmmm", "property": "surface energy and work function", "of": {"face": "(0 1 1)", "termination": "half a plane of ScCo, with ScCo at 1.01 Å and HfCo at 1.99 Å beneath it as cut"}, "method": {"name": "r²SCAN on a slab", "program": "dft", "known_error": "In our r²SCAN tests on four faces of Fe and Ni, work functions were 0.25 to 1.0 eV too low, and Fe's mean surface energy matched measurement; other magnets' are untested."}, "notes": ["The slab was started in the crystal's magnetic order, and no other was tried at the face.", "The surface stress is rough: in our test on one face of a metal, it went from 0.8 to 1.9 N/m with the mesh and the thickness.", "The moments are sizes, for each element's outermost atoms, however deep those lie. Each is within a sphere whose radius is about 0.4 of its atom's shortest bond, so a change in that bond at the face changes the value by that alone.", "The cut leaves half of one plane on each side, and a face that ends in a whole plane can have very different values.", "The cut breaks 32.0 Sc–Co (2.72 to 2.77 Å), 16.0 Co–Co (3.11 to 3.19 Å), 9.6 Sc–Sc (3.13 to 3.14 Å), 6.4 Hf–Co (2.72 Å) and 6.4 Sc–Hf (3.16 Å) bonds per nm², for the two new faces together.", "The slab is bare and stoichiometric. A learned potential (PET-OMat) chose its cut and starting positions, from which r²SCAN relaxed it. A reconstruction may have been missed, and no other thickness was tried.", "The values leave out spin–orbit coupling.", "The remaining notes are on the crystal's structure and ground state.", "r²SCAN can give a metal moments that are too large, or that the real one lacks, and can choose the wrong order."], "values": {"surface_energy_J_per_m2": 2.26, "work_function_eV": 3.23, "tensile_surface_stress_averaged_over_directions_N_per_m": 1.0, "outer_atoms_move_out_from_slab_middle_A": {"Sc": -0.21, "Co": -0.29}, "moment_within_spheres_of_topmost_atoms_μB": {"Sc": 0.39, "Co": 1.22}, "their_moment_within_spheres_in_the_crystal_μB": {"Sc": 0.36, "Co": 1.15}}, "structure": {"cell": {"a": 3.14, "b": 4.447, "c": 8.902}, "sites": [["Sc", "1a", 0, 0, 0], ["Sc", "2r", 0, 0.5, 0.2474], ["Hf", "1c", 0, 0, 0.5], ["Co", "1f", 0.5, 0.5, 0], ["Co", "1h", 0.5, 0.5, 0.5], ["Co", "2s", 0.5, 0, 0.2563]], "relaxed_in": "r²SCAN", "starting_structure": "a calculated one from the Alexandria database", "slab": {"atoms": 48, "thickness_A": 11.9, "surface_cell": {"a": 6.28, "b": 9.95, "gamma": 90.0}}}, "ground_state": {"method": "r²SCAN", "program": "dft", "energy_above_hull_meV_per_atom": 0, "magnetic_order": "ferromagnetic"}, "notes_on_the_results": {"notes": ["Another cut of this face gives 2.22 J/m², as the mean of its two sides.", "Another cut of this face gives 2.25 J/m², as the mean of its two sides."]}, "run_times": {"this_property": ["The learned potential PET-OMat, first guess at the structure, which DFT may not use (8 atoms): 9 s on 4 vCPUs (AMD EPYC).", "The learned potential PET-OMat, screening and relaxations of candidate slabs, 3 runs (at most 96 atoms): from 24 s (1 face) to 2.4 min (12 faces) on 16 vCPUs, summing to 3.3 min.", "r²SCAN relaxation in a fixed cell, 5 runs (spin-polarised, cell with vacuum): from 43 s (16 atoms, 108 k-points, 5 steps) to 12 min (24 atoms, 48 k-points, 7 steps) on 16 vCPUs, summing to 24 min.", "r²SCAN single point, 9 runs (spin-polarised): from 32 s (8 atoms, 1,836 k-points) to 7.1 min (48 atoms, 54 k-points, cell with vacuum) on 16 vCPUs, summing to 25 min.", "Together these used 14 vCPU-hours.", "These runs were for 5 cuts of its faces together."]}}